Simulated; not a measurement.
{"conductor": "CuAl2 (θ phase)", "space_group": "I4/mcm (140)", "shape": "a free-standing (100) film with both faces ending in Al that, as cut, lies 1.09 Å above the next layer, of Al", "atoms_in_the_bare_cut's_repeat": "Al12Cu4", "cover_on_the_upper_face": "H", "nominal_thickness_nm_at_r²SCAN's_lattice": 0.8, "series": ["The (100) films of CuAl2 (θ phase) with both faces ending in Al that, as cut, lies 1.09 Å above the next layer, of Al, with H on the upper face", "Covers on the 0.80 nm (100) film of CuAl2 (θ phase) with both faces ending in Al that, as cut, lies 1.09 Å above the next layer, of Al"], "about": "The ballistic conductance counts the channels that are open along the current, with the atoms at rest. It's the most that this perfect periodic structure could pass, with ideal contacts, and isn't a resistivity: a real line conducts far less once it's longer than a mean free path, and roughness can scatter its surface's states most.", "method": "Plane-wave PAW DFT in VASP, in r²SCAN, PBEsol and RPBE, at 450 eV, with the datasets H, Al and Cu, about 13 Å of vacuum and no dipole correction. The structure is r²SCAN's, and in PBEsol and RPBE it's scaled evenly to that method's own bulk volume, without being relaxed again. The self-consistent run, which gives the work function, has a Gaussian smearing of 0.06 eV, and k-points that span 60 Å or more. In its fixed potential we took the bands and their slopes at 680 k-points in r²SCAN, on a mesh that is 3 times as fine near the Fermi level. Our own script then continued each level linearly across its cell of that mesh, found the chemical potential at 300 K, and averaged the number of open channels over the electrons' energies. The bulk's values are calculated likewise, along the same direction. The nominal thickness is that of a layer that holds the conductor's atoms at the bulk's mean volume for an atom. The adsorption energy is over the bare film and half of a molecule of H2, at 0 K and with no zero-point energy, so a negative one binds. 1 fΩ m² is 10⁻¹⁵ Ω m², and one quantum is 77.5 µS.", "structure_found_by": "It's a flat cut through the crystal. It keeps r²SCAN's bulk lattice along its plane, in the shortest repeat. PBEsol relaxed all its atoms, both as cut and from a shaken start with no symmetry. The shaken one ended no lower, to within 6 meV, so r²SCAN then relaxed the other. Longer repeats and other packings weren't searched, so it needn't be the lowest form, and a real film might reconstruct or break up. One H atom in each repeat was then set on the upper face at 6 places in turn, and the whole film was shaken and relaxed in PBEsol. Those ended up to 0.62 eV apart, and r²SCAN relaxed the lowest, in any symmetry that it nearly had and that cost it no energy. It did the same for the next that was over 0.02 eV higher, and this is the lower of the two. Other coverages, other orders and starts beneath the face weren't tried. The cover has one atom in each repeat of the bare film, or 3.5 per nm². It's perfectly ordered, so it changes the bands but scatters nothing. Its atoms lie 4.8 Å apart, in rows that are 6.0 Å apart and run at 0° to [001] and 90° to [010]. r²SCAN's relaxation has 0.1 eV of smearing, and k-points that span 40 Å or more. With those it also tried a start with parallel moments and one with mixed signs. No moment of 0.1 μB stayed that lowers the cell by 3 meV, so the final runs start with no spin.", "tests": "Our sums gave free electrons' exact conductance within 1% in one, two and three dimensions, but they can miscount at a node or a small gap, usually upwards, unless the mesh there is very fine. Several metals' bulk conductances are within about 1% of those that a second code, our DFT code, gave by another method, and CoSi's and CuAl2's within 3%. A finer mesh moved most tested bulks' by at most about 1%. In seven films, of Cu, Ru, Mo, NiAl, MoP, CoSi and NbAs, a cutoff of 600 eV, 5 Å more vacuum, denser k-points or a finer mesh for the bands moved r²SCAN's conductance by at most 1.1%, its excess energy by 0.4% and its work function by 0.03 eV (0.7%). ", "lab_check": "The conductance hasn't been checked against measurements. The work functions missed our check, on 24 clean faces of ten elements, in films of 1.5 nm or more, against Derry, Kern and Worth's recommended values (as arXiv:1902.07811 quotes them). On average r²SCAN's were 0.28 eV (5.9%) off, PBEsol's 0.20 eV (4.2%) and RPBE's 0.41 eV (8.7%), mostly too low, where our mark was 5%. Their changes between faces were 38 to 43% off, against a mark of 35%, though about 89% had the right sign.", "results": {"r²SCAN": {"ballistic_conductance_along": {"[001]": {"in_quanta_of_2e2_over_h_per_nm_of_width": 7.5, "per_area_of_the_cross_section_per_fOhm_m2": 0.727, "the_bulk's_per_fOhm_m2": 1.11, "over_the_bulk's": 0.652, "over_the_bare_film's": 0.888, "quanta_with_the_chemical_potential_shifted_by_eV": {"-0.2": 7.62, "-0.1": 7.4, "+0.1": 6.77, "+0.2": 6.84}, "conductivity_over_the_bulk's_if_all_states_had_one_lifetime": 0.49}, "[010]": {"in_quanta_of_2e2_over_h_per_nm_of_width": 7.49, "per_area_of_the_cross_section_per_fOhm_m2": 0.726, "the_bulk's_per_fOhm_m2": 0.928, "over_the_bulk's": 0.782, "over_the_bare_film's": 0.969, "quanta_with_the_chemical_potential_shifted_by_eV": {"-0.2": 7.01, "-0.1": 7.1, "+0.1": 7.07, "+0.2": 7.12}, "conductivity_over_the_bulk's_if_all_states_had_one_lifetime": 0.604}}, "density_of_states_at_the_chemical_potential_per_eV_and_atom_of_the_conductor": 0.338, "the_bulk's_density_of_states": 0.309, "mean_of_the_two_faces'_work_functions_eV": 4.62, "adsorption_energy_eV_per_atom": -0.07}, "PBEsol": {"lengths_scaled_by": 1.0025, "ballistic_conductance_along": {"[001]": {"in_quanta_of_2e2_over_h_per_nm_of_width": 7.83, "per_area_of_the_cross_section_per_fOhm_m2": 0.757, "the_bulk's_per_fOhm_m2": 1.14, "over_the_bulk's": 0.662, "over_the_bare_film's": 0.888, "quanta_with_the_chemical_potential_shifted_by_eV": {"-0.2": 7.75, "-0.1": 7.84, "+0.1": 7.18, "+0.2": 7.47}, "conductivity_over_the_bulk's_if_all_states_had_one_lifetime": 0.513}, "[010]": {"in_quanta_of_2e2_over_h_per_nm_of_width": 7.63, "per_area_of_the_cross_section_per_fOhm_m2": 0.737, "the_bulk's_per_fOhm_m2": 0.954, "over_the_bulk's": 0.773, "over_the_bare_film's": 0.967, "quanta_with_the_chemical_potential_shifted_by_eV": {"-0.2": 7.19, "-0.1": 7.38, "+0.1": 7.29, "+0.2": 7.45}, "conductivity_over_the_bulk's_if_all_states_had_one_lifetime": 0.593}}, "density_of_states_at_the_chemical_potential_per_eV_and_atom_of_the_conductor": 0.353, "the_bulk's_density_of_states": 0.327, "mean_of_the_two_faces'_work_functions_eV": 4.57, "adsorption_energy_eV_per_atom": 0.0}, "RPBE": {"lengths_scaled_by": 1.0202, "ballistic_conductance_along": {"[001]": {"in_quanta_of_2e2_over_h_per_nm_of_width": 7.89, "per_area_of_the_cross_section_per_fOhm_m2": 0.75, "the_bulk's_per_fOhm_m2": 1.13, "over_the_bulk's": 0.664, "over_the_bare_film's": 0.897, "quanta_with_the_chemical_potential_shifted_by_eV": {"-0.2": 7.64, "-0.1": 7.95, "+0.1": 7.25, "+0.2": 7.32}, "conductivity_over_the_bulk's_if_all_states_had_one_lifetime": 0.53}, "[010]": {"in_quanta_of_2e2_over_h_per_nm_of_width": 7.45, "per_area_of_the_cross_section_per_fOhm_m2": 0.708, "the_bulk's_per_fOhm_m2": 0.943, "over_the_bulk's": 0.75, "over_the_bare_film's": 0.962, "quanta_with_the_chemical_potential_shifted_by_eV": {"-0.2": 7.16, "-0.1": 7.42, "+0.1": 7.08, "+0.2": 7.25}, "conductivity_over_the_bulk's_if_all_states_had_one_lifetime": 0.57}}, "density_of_states_at_the_chemical_potential_per_eV_and_atom_of_the_conductor": 0.357, "the_bulk's_density_of_states": 0.335, "mean_of_the_two_faces'_work_functions_eV": 4.49, "adsorption_energy_eV_per_atom": 0.08}}, "agreement_on_the_conductance_per_area": {"[001]": {"range_across_methods_as_percent_of_their_mean": 4, "it_is": "below the bulk's in every method"}, "[010]": {"range_across_methods_as_percent_of_their_mean": 4, "it_is": "below the bulk's in every method"}}, "inside_the_film": {"about": "In r²SCAN. The shares of the conductance along [001] weigh each state by its projections on the atoms' spheres, which favour d orbitals.", "layers": 8, "spacings_of_the_top_layers_in_the_bulk_and_here_A": [[1.089, 0.926], [0.954, 0.888], [0.954, 0.994]], "the_cover": {"atoms_per_nm2": 3.5, "height_over_the_conductor's_highest_atom_A": 1.55, "bonds_within_1.25_times_its_shortest_A": {"Al": [1.59]}, "percent_of_the_conductance": 1.1}, "percent_of_the_conductance_by_layer_from_the_top": [["Al2", 9.2], ["Al2", 9.4], ["Cu2", 23.4], ["Al2", 8.4], ["Al2", 7.6], ["Cu2", 22.5], ["Al2", 9.7], ["Al2", 8.8]]}, "structure_in_r²SCAN": {"repeat_A": [[4.7938, 0.0, 0.0], [0.0, 5.995, 0.0]], "currents'_directions": {"[001]": [1.0, 0.0, 0.0], "[010]": [0.0, -1.0, 0.0]}, "atoms_A": [["Al", 2.393, 3.945, 7.66], ["Al", 4.79, 1.916, 7.647], ["Al", 4.79, 4.982, 8.496], ["Al", 2.393, 0.87, 8.486], ["Cu", 5.989, 2.929, 9.634], ["Cu", 3.591, 2.929, 9.634], ["Al", 4.79, 0.878, 10.482], ["Al", 2.393, 4.989, 10.506], ["Al", 2.393, 1.948, 11.585], ["Al", 4.79, 3.98, 11.58], ["Cu", 3.598, 5.978, 12.577], ["Cu", 5.981, 5.978, 12.577], ["Al", 2.393, 3.909, 13.396], ["Al", 4.79, 2.08, 13.532], ["Al", 4.79, 4.773, 14.441], ["Al", 2.393, 1.344, 14.338], ["H", -0.004, 5.142, 15.992]]}, "run_times": ["r²SCAN relaxation of a bulk crystal, in VASP, 4 runs (1 to 6 atoms): 12 to 274 s each on 16 vCPUs (AMD EPYC).", "r²SCAN bands of a bulk crystal, in VASP (6 atoms): 454 s on 32 vCPUs (AMD EPYC).", "PBEsol relaxation of a bulk crystal, in VASP, 4 runs (1 to 6 atoms): 6 to 126 s each on 16 vCPUs (AMD EPYC).", "PBEsol bands of a bulk crystal, in VASP (6 atoms): 163 s on 32 vCPUs (AMD EPYC).", "RPBE relaxation of a bulk crystal, in VASP, 4 runs (1 to 6 atoms): 6 to 134 s each on 16 vCPUs (AMD EPYC).", "RPBE bands of a bulk crystal, in VASP (6 atoms): 176 s on 32 vCPUs (Intel Xeon).", "PBEsol relaxation of a film, in VASP, 10 runs (16 to 17 atoms): 109 to 2,536 s each on 16 vCPUs (AMD EPYC, Intel Xeon).", "r²SCAN relaxation of a film, in VASP, 3 runs (16 to 17 atoms): 1,570 to 4,692 s each on 16 vCPUs (AMD EPYC, Intel Xeon).", "r²SCAN single point of a film, in VASP, 7 runs (16 to 17 atoms): 363 to 2,739 s each on 16 vCPUs (AMD EPYC, Intel Xeon).", "r²SCAN bands of a film, in VASP, 2 runs (16 to 17 atoms): 6,072 to 7,345 s each on 16 vCPUs (Intel Xeon).", "r²SCAN single point of a bulk crystal, in VASP, 2 runs (1 to 6 atoms): 20 to 670 s each on 16 vCPUs (AMD EPYC, Intel Xeon).", "PBEsol bands of a film, in VASP, 2 runs (16 to 17 atoms): 3,551 to 4,012 s each on 16 vCPUs (AMD EPYC).", "PBEsol single point of a bulk crystal, in VASP, 2 runs (1 to 6 atoms): 5 to 186 s each on 16 vCPUs (AMD EPYC, Intel Xeon).", "RPBE bands of a film, in VASP, 2 runs (16 to 17 atoms): 3,732 to 4,093 s each on 16 vCPUs (AMD EPYC).", "RPBE single point of a bulk crystal, in VASP, 2 runs (1 to 6 atoms): 37 to 221 s each on 16 vCPUs (AMD EPYC).", "PBEsol relaxation of a film, in VASP, which ended unfinished, 2 runs (17 atoms): 1,909 to 2,317 s each on 16 vCPUs (AMD EPYC, Intel Xeon).", "r²SCAN relaxation of a molecule, in VASP, 2 runs (2 atoms): 26 to 31 s each on 16 vCPUs (AMD EPYC).", "r²SCAN single point of a molecule, in VASP (2 atoms): 12 s on 16 vCPUs (AMD EPYC).", "PBEsol single point of a film, in VASP (16 atoms): 552 s on 16 vCPUs (Intel Xeon).", "PBEsol relaxation of a molecule, in VASP, 2 runs (2 atoms): 6 to 11 s each on 16 vCPUs (AMD EPYC, Intel Xeon).", "PBEsol single point of a molecule, in VASP (2 atoms): 7 s on 16 vCPUs (AMD EPYC).", "RPBE single point of a film, in VASP (16 atoms): 252 s on 16 vCPUs (AMD EPYC).", "RPBE relaxation of a molecule, in VASP, 2 runs (2 atoms): 6 to 25 s each on 16 vCPUs (AMD EPYC).", "RPBE single point of a molecule, in VASP (2 atoms): 8 s on 16 vCPUs (AMD EPYC)."]}